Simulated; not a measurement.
{"formula": "Y2TaIr4Ga3", "space_group": "P-4m2", "property": "electric field gradients and quadrupole couplings", "method": {"name": "r²SCAN", "program": "dft", "known_error": "These runs use's own PAW data, which differ from the ground state's."}, "notes": ["The gradients are for atoms at rest. Vzz is the tensor's principal value of largest size. A coupling is the size of eQVzz/h, for the isotope's tabulated quadrupole moment Q (Stone, IAEA, INDC(NDS)-0833, 2021). A site's number counts its element's sites in the structure's order.", "Spin–orbit coupling is left out, which can move the gradients at and beside Ta and Ir. In our tests it moved some heavy elements' by next to nothing, and Bi's in Bi₂Se₃ by over half."], "caution": "Some of these results are doubtful; see the notes after them.", "values": {"sites": {"Y": {"Vzz_1e21_V_per_m2": 0.76, "asymmetry": 0.76}, "Ta": {"Vzz_1e21_V_per_m2": 2.12, "asymmetry": 0.0, "isotope": "181Ta", "quadrupole_coupling_size_MHz": 163, "highest_NQR_line_MHz": 34.9}, "Ir1": {"Vzz_1e21_V_per_m2": 30.0, "asymmetry": 0.0, "Vzz_axis": "along c", "isotope": "191Ir", "quadrupole_coupling_size_MHz": 592, "highest_NQR_line_MHz": 296}, "Ir2": {"Vzz_1e21_V_per_m2": 26.7, "asymmetry": 0.0, "Vzz_axis": "along c", "isotope": "191Ir", "quadrupole_coupling_size_MHz": 527, "highest_NQR_line_MHz": 264}, "Ir3": {"Vzz_1e21_V_per_m2": -27.9, "asymmetry": 0.8, "Vzz_axis": "along c (towards a neighbouring Ga)", "isotope": "191Ir", "quadrupole_coupling_size_MHz": 551, "highest_NQR_line_MHz": 304}, "Ga1": {"Vzz_1e21_V_per_m2": 1.73, "asymmetry": 0.0, "isotope": "69Ga", "quadrupole_coupling_size_MHz": 7.16, "highest_NQR_line_MHz": 3.58}, "Ga2": {"Vzz_1e21_V_per_m2": -3.54, "asymmetry": 0.01, "isotope": "69Ga", "quadrupole_coupling_size_MHz": 14.7, "highest_NQR_line_MHz": 7.33}}}, "structure": {"cell": {"a": 4.163, "c": 10.635}, "sites": [["Y", "2g", 0, 0.5, 0.2782], ["Ta", "1a", 0, 0, 0], ["Ir", "1c", 0.5, 0.5, 0.5], ["Ir", "1d", 0, 0, 0.5], ["Ir", "2g", 0, 0.5, 0.86], ["Ga", "1b", 0.5, 0.5, 0], ["Ga", "2g", 0, 0.5, 0.6262]], "relaxed_in": "r²SCAN", "starting_structure": "a calculated one from the Alexandria database"}, "ground_state": {"method": "r²SCAN", "program": "dft", "energy_above_hull_meV_per_atom": 60, "magnetic_order": "none"}, "notes_on_the_results": {"notes": ["By Löwdin's projections in the DFT code, Ir1's d orbitals hold 8.11 electrons, and dxy + dx²−y² − (dxz + dyz)/2 − dz² is −0.12, with z along the axis of Vzz; Ir2's d orbitals hold 8.10 electrons, and dxy + dx²−y² − (dxz + dyz)/2 − dz² is −0.15, with z along the axis of Vzz; Ir3's d orbitals hold 8.06 electrons, and dxy + dx²−y² − (dxz + dyz)/2 − dz² is +0.08, with z along the axis of Vzz. These counts move charge from anions to cations, so they compare only between sites with like neighbours, and to about 0.03 electron. A positive imbalance makes Vzz more positive, but uneven p orbitals, which aren't counted, often outweigh it.", "The gradient at Ir1, Ir2 and Ir3 is less sure than the known error says.", "At Y, Ta, Ga1 and Ga2, a coarser mesh of k-points may change the gradient by up to a quarter, or by 0.04 × 10²¹ V/m² where it is small.", "Where the asymmetry is near 1, Vzz's sign and axis say little."]}, "run_times": {"this_property": ["r²SCAN single point with electric field gradients (10 atoms, 2,250 k-points): 3.5 min on 4 vCPUs (Intel Xeon).", "r²SCAN single point with electric field gradients on a coarser k-mesh as a check (10 atoms, 968 k-points): 2.7 min on 4 vCPUs (Intel Xeon).", "r²SCAN single point (10 atoms, 486 k-points): 89 s on 4 vCPUs (Intel Xeon).", "Together these used 31 vCPU-minutes."]}}